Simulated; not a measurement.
{"formula": "K2Mg2(SO4)3", "space_group": "P2_13", "property": "refractive index and optical absorption", "method": {"name": "r²SCAN by independent particles, moved to HSE06's gap, without excitons, local fields, phonons or spin–orbit coupling", "program": "dft", "known_error": "In our tests on 54 crystals with direct gaps over 1.2 eV, it missed the refractive index measured below the gap by 3% on average, while Abbe numbers were about a quarter too high, and absorption near the edge was often only half the measured."}, "notes": ["The onsets share the error of HSE06's gap. In our tests on 19 crystals other than halides to which it gave over 6 eV, HSE06 missed the measured gap, mostly an edge of absorption, by 0.65 eV on average, and was usually too narrow.", "The remaining notes are on the crystal's structure and ground state.", "The gap in r²SCAN is typically 20 to 30% too narrow, by our tests."], "structure": {"cell": {"a": 9.926}, "sites": [["K", "4a", 0.0671, 0.0671, 0.0671], ["K", "4a", 0.2985, 0.2985, 0.2985], ["Mg", "4a", 0.5851, 0.5851, 0.5851], ["Mg", "4a", 0.8486, 0.8486, 0.8486], ["S", "12b", 0.0342, 0.7312, 0.1264], ["O", "12b", -0.0011, 0.0893, 0.3489], ["O", "12b", 0.013, 0.8068, 0.2529], ["O", "12b", 0.0242, 0.9443, 0.7909], ["O", "12b", 0.08, 0.1753, 0.7445]], "relaxed_in": "r²SCAN", "starting_structure": "a measured one from the Crystallography Open Database"}, "values": {"refractive_index_at_long_wavelengths": 1.56, "electronic_permittivity": 2.44, "refractive_index_at_589_nm": 1.57, "abbe_number": 90, "onset_of_direct_absorption_at_1_per_μm_eV": 9.14, "onset_above_band_gap_eV": 1.45, "onset_of_direct_absorption_at_10_per_μm_eV": 9.84, "direct_absorption_at_589_nm_per_μm": 0, "efficiency_of_an_ideal_solar_cell_0.5_μm_thick_by_direct_absorption_percent": 0.0}, "measured": ["The measured refractive index is 1.535, on a sample made by melting (Swanson et al., NBS Monograph 25, Section 6, 1968).", "An index that is measured with visible or near-infrared light lies above its long-wavelength limit, and the more so the nearer the light is to the gap.", "Measured: refractive index 1.5323 (langbeinite, at 671 nm, natural, Hall, Tyrol).", "Measured: refractive index 1.534 (at 589 nm).", "Measured: refractive index 1.535 (at 589 nm)."], "ground_state": {"method": "r²SCAN", "program": "dft", "energy_above_hull_meV_per_atom": 0, "magnetic_order": "none"}, "notes_on_the_results": {"notes": ["Every transition is moved up by 1.15 eV, which makes the least direct gap 7.71 eV, as in HSE06. The band gap in HSE06 is 7.69 eV, and without phonons nothing is absorbed between the two.", "The transition across r²SCAN's least direct gap, at Γ, is forbidden or nearly so: its Kane energy 2|p|²/m is under 0.01 eV. The first transition at that point whose mean Kane energy is 1 eV or more lies 1.87 eV higher.", "Direct absorption that is under 1 per μm, but can still matter in a thick piece, begins at the least direct gap of 7.71 eV.", "Up to 15 eV, the mean ε₂, smoothed by 0.1 eV, has peaks of 3.1 at 11.0 eV and 3.2 at 12.1 eV."]}, "run_times": {"this_property": ["HSE06 single point with band energies (76 atoms, 2×2×2 k-mesh, bands at 2 k-points): 51 s on 32 vCPUs (Intel Xeon).", "r²SCAN single point with independent-particle optics (76 atoms, 3×3×3 k-mesh, 499 bands, k·p interpolation between the k-points): 53 s on 16 vCPUs (AMD EPYC).", "r²SCAN single point with independent-particle optics (76 atoms, 3×3×3 k-mesh, 1 k-point for the optics, 161 empty bands): 60 s on 16 vCPUs (Intel Xeon).", "Together these used 57 vCPU-minutes."]}}